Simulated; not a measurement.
{"formula": "C4H16Cl6N2Sn", "space_group": "Pnnm", "property": "relaxed structure and formation energy", "method": {"name": "r²SCAN+rVV10", "program": "dft", "known_error": "On molecular and organic crystals with hydrogen in our tests, none with a Hubbard U, it put 14 formation energies 0.1 eV per atom below their measured enthalpies, and made volumes 5% too small, on average. Its competing phases and elements may have used any of our builds. Put on one zero, their energies agreed within 0.13 meV per atom in nine of ten, but about one magnetic run in fifty ended in another state."}, "notes": ["The values with spin–orbit coupling rest on a further run, with no atom moved. All the others leave it out.", "The hull is built from a list of measured and predicted phases of these elements, in the same method. Most of those were relaxed by a learned potential and then loosely by DFT, which in a few left the potential's cell as it was.", "The formation energy leaves out zero-point energy, which matters with so much hydrogen, and in our tests those of compounds rich in N–H bonds lay 0.06 to 0.19 eV per atom below their measured enthalpies.", "The cohesive energy is relative to free atoms, and not to free molecules.", "An organic compound can lie far above the hull and still keep, since its bonds change only over high barriers.", "The groups are judged by their atoms' distances, and leave out bonds to metals.", "A label such as H1 counts that element's sites, in the structure's order.", "Our list of phases has no other structure of this formula, so none was compared.", "In a crystal of molecules, the gap in r²SCAN+rVV10 was typically 35 to 45% narrower than by G₀W₀ in our tests."], "values": {"formation_energy_eV_per_atom": -0.55, "energy_above_hull_meV_per_atom": 66, "cohesive_energy_eV_per_atom": 3.62, "band_gap_eV": 3.39, "gap_is_direct": true, "least_direct_gap_eV": 3.39, "density_g_per_cm3": 1.94, "volume_Å3_per_atom": 12.53, "magnetic_order": "none", "formation_energy_with_spin_orbit_eV_per_atom": -0.549, "band_gap_with_spin_orbit_eV": 3.39, "least_direct_gap_with_spin_orbit_eV": 3.39, "covalent_groups_of_non_metals_per_formula_unit": {"C2H8N": 2}, "dimensions_of_bonding": 0, "is_polar": false, "nearest_neighbours_Å": {"N–H": 1.03, "H–C": 1.08, "Sn–Cl": 2.45}, "neighbours": {"N": "2 H at 1.03 Å (105° apart) and 2 C at 1.48 Å (C–N–C 113°)", "H1, H2, H3 and H5": "1 C at 1.08 to 1.09 Å", "H4": "1 N at 1.03 Å, facing 1 Cl at 2.50 Å (N–H···Cl 138°)", "Sn": "6 Cl at 2.45 Å [SnCl₆ octahedron]", "C1 and C2": "3 H at 1.08 to 1.09 Å and 1 N at 1.48 Å", "Cl1 and Cl2": "1 Sn at 2.45 Å"}, "lowest_mixture_of_other_formulas": [{"formula": "(NH4)2SnCl6", "space_group": "Fm-3m", "share_of_atoms": 0.586, "formation_energy_eV_per_atom": -0.899, "structure_is_from": "the Materials Project"}, {"formula": "CH4", "space_group": "I-43m", "share_of_atoms": 0.345, "formation_energy_eV_per_atom": -0.258, "structure_is_from": "the Materials Project"}, {"formula": "C", "share_of_atoms": 0.069}], "energy_above_that_mixture_meV_per_atom": 66}, "structure": {"cell": {"a": 7.215, "b": 14.183, "c": 7.103}, "sites": [["N", "4g", 0.3192, 0.3658, 0], ["H", "4g", 0.0551, 0.4281, 0], ["H", "4g", 0.4374, 0.7148, 0], ["H", "8h", 0.0726, 0.3195, 0.1255], ["H", "8h", 0.1396, 0.9045, 0.3852], ["H", "8h", 0.1285, 0.7345, 0.3751], ["Sn", "2a", 0, 0, 0], ["C", "4g", 0.1144, 0.3578, 0], ["C", "4g", 0.4141, 0.2731, 0], ["Cl", "4g", 0.1791, 0.8534, 0], ["Cl", "8h", 0.2013, 0.0637, 0.2467]], "relaxed_in": "r²SCAN+rVV10", "before_relaxation": {"source": "a calculated one from the Materials Project", "space_group": "Pnnm", "cell": {"a": 7.503, "b": 14.693, "c": 7.389}, "sites": [["N", "4g", 0.3085, 0.3677, 0], ["H", "4g", 0.0584, 0.4343, 0], ["H", "4g", 0.4643, 0.7177, 0], ["H", "8h", 0.0654, 0.3288, 0.1214], ["H", "8h", 0.1479, 0.9043, 0.3886], ["H", "8h", 0.1548, 0.739, 0.3792], ["Sn", "2a", 0, 0, 0], ["C", "4g", 0.1099, 0.3648, 0], ["C", "4g", 0.3906, 0.2753, 0], ["Cl", "4g", 0.1784, 0.8581, 0], ["Cl", "8h", 0.192, 0.0634, 0.2419]]}}, "notes_on_the_results": {"notes": ["DFT reaches this structure both by itself and after a learned potential has taken the relaxation's first steps. No distortion of lower symmetry was looked for, except any that an order of spins or orbitals brings, so the crystal may be unstable against one.", "The strongest bonds, judged by their lengths, form separate C₂H₈N and SnCl₆ groups, and the shortest contact between those is H–H at 2.19 Å. That joins two of one kind of part, and not parts of different kinds. Between atoms other than H it is N–Cl at 3.34 Å.", "The formation energy is relative to N₂ molecules, H₂ molecules, grey Sn, graphite and Cl₂ molecules.", "The relaxed crystal is itself among the listed phases, one from the Materials Project, and the Materials Project or the COD lists a sample in its space group.", "No moments survive from a start with parallel spins.", "The band gap is direct, at Γ."]}, "run_times": {"relaxation_and_ground_state": ["The learned potential PET-MAD, first guess at the structure, which DFT may not use (58 atoms): 15 s on 4 vCPUs (Intel Xeon).", "r²SCAN+rVV10 single point, 2 runs (58 atoms, 18 k-points, spin-polarised): 18 to 23 s each on 16 vCPUs (Intel Xeon).", "r²SCAN+rVV10 single point (58 atoms, 8 k-points): 17 s on 4 vCPUs (Intel Xeon).", "r²SCAN+rVV10 relaxation, 4 runs (58 atoms): from 14 s (8 k-points, 3 steps) to 35 s (64 k-points, 2 steps) on 16 vCPUs (Intel Xeon), summing to 1.7 min.", "r²SCAN+rVV10 single point with band energies, 2 runs (58 atoms, 18 k-points): 11 s (bands at 4 k-points) and 27 s (bands at 22 k-points) on 16 vCPUs (Intel Xeon).", "r²SCAN+rVV10+SOC single point with band energies (58 atoms, 8 k-points, bands at 10 k-points): 51 s on 16 vCPUs (Intel Xeon).", "Together these used 65 vCPU-minutes."]}}